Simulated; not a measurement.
{"formula": "Cs2ReBrCl5", "space_group": "I4mm", "property": "electric field gradients and quadrupole couplings", "method": {"name": "r²SCAN+rVV10", "program": "dft", "known_error": "In our tests on 74 crystals, none a known magnet or with a U, 83 quadrupole couplings lay typically 10% from the measured ones, but small ones can be far off, and in four salts with nearly degenerate d orbitals Fe's Mössbauer splittings were mostly 1.6 to 3 times too large."}, "notes": ["The gradients are for atoms at rest. Vzz is the tensor's principal value of largest size. A coupling is the size of eQVzz/h, for the isotope's tabulated quadrupole moment Q (Stone, IAEA, INDC(NDS)-0833, 2021). A site's number counts its element's sites in the structure's order. The gradients are calculated with harder PAW data than usual, which can change the gradients at elements other than Re by about a tenth.", "Spin–orbit coupling is left out, which can move the gradients at and beside Re. In our tests it moved some heavy elements' by next to nothing, and Bi's in Bi₂Se₃ by over half.", "The gradients are those of the magnetic state, whose order, uneven filling of the orbitals or slight distortion can give a site a gradient or an asymmetry that the structure's symmetry forbids. Where it makes a site's atoms differ, the largest is given. An NQR line leaves out the hyperfine field of that order, which would split it.", "The remaining notes are on the crystal's structure and ground state.", "Without a U, the gap in r²SCAN+rVV10 of a compound with moments on an open d shell can be several times too narrow.", "With spin–orbit coupling a gap in r²SCAN+rVV10 is usually too narrow, so it needn't be nearer the real one than the gap without.", "The magnetic orders were compared without spin–orbit coupling, which is strong on Re, and can change which is lowest.", "r²SCAN+rVV10 can choose the wrong magnetic order, or give one to a crystal that really has none."], "structure": {"cell": {"a": 7.301, "c": 10.128}, "sites": [["Cs", "4b", 0, 0.5, 0], ["Re", "2a", 0, 0, 0.2501], ["Br", "2a", 0, 0, 0.0013], ["Cl", "2a", 0, 0, 0.4841], ["Cl", "8c", 0.2295, 0.2295, 0.2498]], "relaxed_in": "r²SCAN+rVV10", "starting_structure": "a calculated one from the Alexandria database"}, "values": {"sites": {"Cs": {"Vzz_1e21_V_per_m2": -1.13, "asymmetry": 0.2, "isotope": "133Cs", "quadrupole_coupling_size_MHz": 0.093, "highest_NQR_line_MHz": 0.02}, "Re": {"Vzz_1e21_V_per_m2": 3.01, "asymmetry": 0.0, "Vzz_axis": "along c (along its bonds to Br and Cl)", "isotope": "187Re", "quadrupole_coupling_size_MHz": 141, "highest_NQR_line_MHz": 42.4}, "Br": {"Vzz_1e21_V_per_m2": 31.8, "asymmetry": 0.0, "isotope": "79Br", "quadrupole_coupling_size_MHz": 237, "highest_NQR_line_MHz": 119}, "Cl1": {"Vzz_1e21_V_per_m2": 14.7, "asymmetry": 0.0, "isotope": "35Cl", "quadrupole_coupling_size_MHz": 29.0, "highest_NQR_line_MHz": 14.5}, "Cl2": {"Vzz_1e21_V_per_m2": 14.4, "asymmetry": 0.01, "isotope": "35Cl", "quadrupole_coupling_size_MHz": 28.4, "highest_NQR_line_MHz": 14.2}}}, "ground_state": {"method": "r²SCAN+rVV10", "program": "dft", "energy_above_hull_meV_per_atom": 2, "magnetic_order": "antiferromagnetic"}, "notes_on_the_results": {"notes": ["By Löwdin's projections, Re's d orbitals hold 5.30 electrons, and dxy + dx²−y² − (dxz + dyz)/2 − dz² is −0.03, with z along the axis of Vzz. These counts move charge from anions to cations, so they compare only between sites with like neighbours, and to about 0.03 electron. A positive imbalance makes Vzz more positive, but uneven p orbitals, which aren't counted, often outweigh it."]}, "run_times": {"this_property": ["r²SCAN+rVV10 single point with electric field gradients (18 atoms, 72 k-points, spin-polarised, 800 eV cutoff): 2.2 min on 16 vCPUs (Intel Xeon).", "r²SCAN+rVV10 single point (18 atoms, 72 k-points, spin-polarised): 41 s on 16 vCPUs (Intel Xeon).", "Together these used 46 vCPU-minutes."]}}